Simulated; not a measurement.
{"formula": "Mg2HgS3", "space_group": "Fdd2", "property": "point defect", "of": {"defect": "Hg on Mg's site", "site": ["Mg", "16b", 0.0015, 0.1657, 0.4978]}, "method": {"name": "r²SCAN supercell at one k-point, searched from several starting structures in PBEsol, corrected for its size, and set against HSE06's band edges", "program": "VASP 6.6.1, with our DFT code for the band edges and the permittivity, and pydefect 0.10.1 for the correction"}, "notes": ["The remaining notes are on the crystal's structure and ground state.", "The gap in r²SCAN is typically 20 to 30% too narrow, by our tests."], "caution": "Some of these results are doubtful; see the notes after them.", "structure": {"cell": {"a": 8.116, "b": 24.353, "c": 11.504}, "sites": [["Mg", "8a", 0, 0, 0], ["Mg", "8a", 0, 0, 0.4986], ["Mg", "16b", 0.0015, 0.1657, 0.4978], ["Hg", "16b", 0.0004, 0.3312, 0.4989], ["S", "16b", 0, 0.2455, 0.3684], ["S", "16b", 0.0102, 0.0811, 0.875], ["S", "16b", 0.0092, 0.4173, 0.8775]], "relaxed_in": "r²SCAN", "starting_structure": "a calculated one from the Alexandria database"}, "values": {"host_band_gap_eV": 2.75, "stable_charges": [2, 0], "further_charges_may_be_stable": true, "transition_levels": [{"charges": "+2/0", "above_valence_band_eV": 0.16, "below_conduction_band_eV": 2.59}], "formation_energy_with_fermi_level_at_valence_band_top_eV": {"+2": -0.23, "0": 0.09}, "formation_energy_with_fermi_level_in_mid_gap_eV": 0.09, "growth_for_these_energies": {"favours_the_defect": "most", "chemical_potentials_from_elements_at_0_K_eV": {"Hg": -0.48, "Mg": -3.35}, "in_equilibrium_with": ["the phases into which the crystal would decompose, in its place", "solid HgS from the Materials Project", "solid MgS from the Materials Project"]}}, "ground_state": {"method": "r²SCAN", "program": "our DFT code", "energy_above_hull_meV_per_atom": 34, "magnetic_order": "none"}, "notes_on_the_results": {"notes": ["Charges from +2 to −2 were calculated, in a supercell of 72 atoms whose images lie 11.5 Å apart. There, at one mean-value k-point, away from Γ, VASP relaxed 18 defect structures with PBEsol, and then, with r²SCAN, the best at each charge that the defect held. A relaxation stops, often at its first step in the second functional, once it is predicted to gain under 4 meV more in the first or 8 meV in the second, and that gain is counted. One that runs out of steps may have up to 50 meV left. The size correction (after Kumagai and Oba) uses a static permittivity of 9.1 to 9.9 by axis. Of three sites it is on the one that is lowest at a charge of 0, by 0.00 and 0.01 eV in PBEsol. Its other charges were started only there, and on another site its levels may differ.", "Aligned by the mean electrostatic potential, HSE06's valence-band top lies 0.40 eV below r²SCAN's, and its conduction-band bottom 0.15 eV above r²SCAN's, whose gap is 2.20 eV with the supercell's settings. These values leave out spin–orbit coupling, which hardly changes the ground state's gap. Unless it is said below, a deep level stays put while those edges move, so its depth changes by that edge's shift.", "The level (+2/0) takes more than one electron at once, but there the charge +1 lies 0.05 eV higher with its hole self-trapped (and its self-interaction taken out), so near that a negative U isn't shown.", "At a charge of 0, it has 4 S at 2.58 Å, where Mg had 4 S at 2.45 Å. At a charge of +2, it has 2 S at 2.38 Å, where Mg had 4 S at 2.45 Å (of which 2 S are now 2.91 to 2.99 Å away), and lies 1.0 Å off the site, and 2 S atoms have moved 0.8 to 1.1 Å off their sites, and two S have formed a bond of 2.12 Å.", "These energies put the crystal 34 meV per atom above its competing phases of other formulas, so it is taken as level with them, which narrows the chemical potentials' range or fixes them.", "That near the valence-band top, and at so high a charge, (+2/0) may not lie in the gap at all, given the error of the correction for the cell's size.", "These further numbers aren't settled. The distortion that traps the hole costs 0.88 eV, so that its light would peak at 1.76 eV.", "With the Fermi level at the valence-band top, the formation energy is −0.02 eV at a charge of +1. By these runs that charge is never stable.", "With the Fermi level less than 0.11 eV above the valence-band top its energy is below zero, so it would form until it had pushed the Fermi level back.", "The level (+2/0) lies inside r²SCAN's own valence band, and would leave the gap if it moved with that edge to HSE06's. An electron that might trap itself beside it wasn't sought. This Hg has no valence electron left to give once the defect's charge is 0, so at +2 the further holes are on the host's atoms. Only the nearest neighbours are listed, so longer bonds may be left out. HSE06 often makes so wide a gap too narrow, by a few tenths of an eV or, in the widest, by over 2 eV, so levels may lie further from one edge or both than is given, and one just inside the true gap may be missed. The edges' error also passes into the formation energies of charged states, and of those with a shallow or localised carrier."], "on_the_method": {"known_error": "This sort of defect wasn't checked systematically, but donors' levels deeper than 0.1 eV were 0.4 eV from measured ones on average, and anion vacancies' 0.6 eV; formation energies were 0.5 eV off for Schottky and Frenkel pairs, nearly all in halides, and a like calculation of neutral oxygen vacancies was 0.8 eV off."}}, "run_times": {"this_property": ["Our DFT code, r²SCAN single point (24 atoms, 25 k-points): 18 s on 4 vCPUs (AMD EPYC).", "Our DFT code, HSE06 single point (24 atoms, 25 k-points): 1.7 min on 32 vCPUs (AMD EPYC).", "Our DFT code, r²SCAN single point with band energies (24 atoms, 32 k-points, bands at 4 k-points): 32 s on 4 vCPUs (AMD EPYC).", "Our DFT code, r²SCAN DFPT Γ-point phonons, permittivity and Born charges with their ground state (24 atoms, 32 k-points, further k-points of its own for the field's response): 3.4 min on 16 vCPUs (AMD EPYC).", "pydefect, finite-size charge corrections, 18 runs: 2 to 8 s each on 4 vCPUs (AMD EPYC), summing to 55 s.", "Its runs, timed or not, include those on the perfect crystal, and any on an element, but not those behind its hull of competing phases."]}}